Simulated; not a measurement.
{"formula": "BiU3N4", "space_group": "P4/mmm", "property": "orbital make-up of the electronic states", "method": {"name": "r²SCAN, with Löwdin's projections of the states", "program": "our DFT code", "known_error": "In our tests on 61 crystals, our DFT code and VASP agreed within 0.05 eV on a centre and 1 point on a share nine times in ten, but another choice of orbitals often changes a share by 10 to 60% of itself, and typically moves a centre by 0.1 eV, or by 0.3 for an early metal's d and 0.7 for a metal's p."}, "notes": ["Our DFT code projects the states on free atoms' orbitals, made orthogonal by Löwdin's method, and our own script averages over energy, so counts and shares are approximate.", "A shell's centre is the mean energy of the middle 80% of its filled states, over all its element's atoms, and its marks are the means around their 10% and 90% points. Its count includes its share of the bonds, so a formally empty shell has one too.", "What a shell has below the lowest energy that is counted, as in the 2s bands of N, O and F, is left out, so its count can be short.", "Energies are from the Fermi level, and states are counted down to −12 eV, or −17 for Bi 6s. A shell may have gaps between its marks, so its centre is a mean and needn't be a level. Weight in a distant band can pull a mark far out, and the centre too.", "In reality the 5f states of U are much changed by spin–orbit coupling and by correlation, which are left out, so their figures are only a rough guide.", "Densities of states are of both spins, and are converged to about 5%, except beside narrow peaks and in dips. Those at the Fermi level are averaged over about 0.1 eV, so beside a steep edge they take in its tail.", "The rest of the states lies in shells that aren't named, such as most elements' outer s, or in no orbital, as between the atoms. Most metals' empty p shells aren't projected on, so their neighbours' counts and shares take in part of that weight.", "The d shell of U is wide enough to take in part of the neighbours' states, so its weight in the filled states and at the Fermi level can be too high.", "These states are calculated without spin–orbit coupling, which would split Bi 6p.", "The remaining notes are on the crystal's structure and ground state.", "A partly filled 5f shell has several states in r²SCAN, and a calculation can end in one that is up to 0.1 eV per atom above the lowest, with another gap and another ranking of the magnetic orders. In our tests, r²SCAN's volumes for metals with moments on uranium ran from 4% too small to 7% too large. In our tests against measurement, r²SCAN bound U₂N₃ too strongly, by 0.12 to 0.15 eV per atom, though it had UN's formation energy right.", "DFT can miss strong correlation in the 5f bands of uranium, so the real states at the Fermi level may be quite different.", "r²SCAN can give a metal moments that are too large, or that the real one lacks, and can choose the wrong order."], "caution": "The crystal's structure or ground state is in some doubt; see the notes after the results.", "structure": {"cell": {"a": 3.847, "c": 9.198}, "sites": [["Bi", "1a", 0, 0, 0], ["U", "1b", 0, 0, 0.5], ["U", "2h", 0.5, 0.5, 0.2363], ["N", "4i", 0, 0.5, 0.3506]], "relaxed_in": "r²SCAN", "starting_structure": "a calculated one from the Alexandria database"}, "values": {"filled_shells": {"Bi 6s": {"electrons_per_atom": 1.6, "centre_eV": -10.67, "lower_mark_eV": -11.1, "upper_mark_eV": -8.8}, "Bi 6p": {"electrons_per_atom": 3.3, "centre_eV": -2.04, "lower_mark_eV": -4.1, "upper_mark_eV": -0.7}, "U 6d": {"electrons_per_atom": 1.9, "centre_eV": -4.12, "lower_mark_eV": -6.3, "upper_mark_eV": -1.7}, "U 5f": {"electrons_per_atom": 2.7, "centre_eV": -1.7, "lower_mark_eV": -4.0, "upper_mark_eV": -0.2}, "N 2p": {"electrons_per_atom": 3.6, "centre_eV": -3.76, "lower_mark_eV": -5.2, "upper_mark_eV": -2.2}}, "states_at_the_fermi_level_per_eV_per_atom": 0.33, "mean_states_per_eV_per_atom_in_ranges_from_the_fermi_level": {"−1.5 to 0 eV": 0.47, "−0.3 to 0 eV": 0.66, "0 to 0.3 eV": 0.5, "0 to 1.5 eV": 1.63}, "shares_at_the_fermi_level_percent": {"U 5f": 82, "Bi 6p": 7, "U 6d": 5, "N 2p": 4, "the rest": 2}, "states_at_the_fermi_level_per_eV_per_atom_of_its_element": {"Bi 6s": 0.003, "Bi 6p": 0.17, "U 6d": 0.046, "U 5f": 0.72, "N 2p": 0.026}}, "ground_state": {"method": "r²SCAN", "program": "our DFT code", "energy_above_hull_meV_per_atom": 0, "magnetic_order": "ferrimagnetic", "kind_of_order_is_decided_in_this_method": false}, "notes_on_the_results": {"notes": ["Within 1.5 eV of the Fermi level the density of states, per eV and atom and averaged over about 0.1 eV, is highest (2.74) at the upper end of that range. Within 1.5 eV of the Fermi level it is lowest (0.12) at −1.05 eV.", "The remaining notes are on the crystal's structure and ground state.", "The ground state's moments on uranium are the spins alone, without the orbital moments that spin–orbit coupling brings. The real moments on uranium, and their order, may be quite different, and in many such metals they vanish.", "The magnetic order is undecided, since the lowest states are too close to rank with confidence.", "Spin–orbit coupling takes the ground state's density of states at the Fermi level from 0.33 to 0.46 per eV per atom."]}, "run_times": {"this_property": ["Our DFT code, r²SCAN single point with density of states (8 atoms, 324 k-points, 2,023-point k-mesh for the density of states, spin-polarised): 25 s on 16 vCPUs (AMD EPYC)."]}}